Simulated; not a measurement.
{"formula": "Ba3LaMn2O8", "space_group": "Amm2", "property": "magnetic moments under pressure", "method": {"name": "r²SCAN+U (U = 1.7 eV on Mn), from cells of slightly less and more volume with the shape and atoms relaxed, at 0 K", "program": "dft", "known_error": "In our tests of r²SCAN on three strongly magnetic metals, the net moment's fall with pressure was within 12% of the measured one in two of them, but three times too small in YFe₂, and in 29 crystals whose d ln m/d ln V was 1 or more, another meta-GGA found no magnetic order in half, and typically differed by a factor of two in the rest."}, "notes": ["The remaining notes are on the crystal's structure and ground state.", "r²SCAN+U can choose the wrong magnetic order, or give one to a crystal that really has none."], "caution": "The crystal's structure or ground state is in some doubt; see the notes after the results.", "structure": {"cell": {"a": 5.634, "b": 5.63, "c": 12.852}, "sites": [["Ba", "2a", 0, 0, 0], ["Ba", "2a", 0, 0, 0.2885], ["Ba", "2b", 0.5, 0, 0.4944], ["La", "2b", 0.5, 0, 0.7741], ["Mn", "2a", 0, 0, 0.6428], ["Mn", "2b", 0.5, 0, 0.1412], ["O", "2a", 0, 0, 0.4948], ["O", "2a", 0, 0, 0.7952], ["O", "2b", 0.5, 0, 0.2911], ["O", "2b", 0.5, 0, 0.9764], ["O", "8f", 0.2593, 0.2431, 0.6474]], "relaxed_in": "r²SCAN+U (U = 1.7 eV on Mn)", "starting_structure": "a guess, made by putting other elements into another crystal's structure, and relaxing or resizing it with learned potentials"}, "values": {"log_moment_slope_with_log_volume": 0.36, "hydrostatic_bulk_modulus_GPa": 121}, "ground_state": {"method": "r²SCAN+U", "program": "dft", "energy_above_hull_meV_per_atom": 9, "magnetic_order": "ferromagnetic", "kind_of_order_is_decided_in_this_method": false}, "notes_on_the_results": {"notes": ["With 2% less and more volume (steps of 0.02 in ln V), and the shape and atoms relaxed, in the same magnetic order, the pressure changes by +2.57 and −2.28 GPa, which is a bulk modulus of 121 GPa. Each 1% of volume changes a by 0.33%, b by 0.31% and c by 0.35%.", "The integral of the spin density's size, which is 0.58 μB per atom, changes by −0.74% when squeezed and by +0.71% when stretched, so d ln m/d ln V is 0.36. The net moment doesn't change.", "The remaining notes are on the crystal's structure and ground state.", "The magnetic order is undecided, since the lowest states are too close to rank with confidence.", "The crystal comes out as a metal with its U, which suits insulators: a U favours moments, and an order of charges or orbitals that would open a gap can be missed."]}, "run_times": {"this_property": ["r²SCAN+U relaxation in a fixed cell, 6 runs (14 atoms, 480 k-points, spin-polarised): from 87 s (4 steps) to 2.1 min (6 steps) on 16 vCPUs (AMD EPYC), summing to 10 min."]}}